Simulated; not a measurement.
{"formula": "Ba3SrF8", "space_group": "I4/mmm", "property": "surface energy and band edges", "of": {"face": "(1 0 2)", "termination": "Ba3SrF8, with Ba3SrF8 at 2.15 Å beneath it as cut"}, "method": {"name": "r²SCAN on a slab, with HSE06 for the band edges that are marked so", "program": "dft", "known_error": "In our tests on ten faces, ionisation energies were on average 0.4 eV off in HSE06 and 0.8 in r²SCAN, and up to 1.1 and 1.7 too low (MgO), and seven faces' affinities 0.3 and 0.4 eV off on average, and up to 0.9 and 1.2; the surface energy is untested."}, "notes": ["The band edges are the crystal's own, and leave out the face's states in the gap.", "The cut breaks 11.4 Ba–F (2.67 Å) and 3.8 Sr–F (2.55 Å) bonds per nm², for the two new faces together.", "The slab is bare and stoichiometric. A learned potential (PET-OMat) chose its cut and starting positions, from which r²SCAN relaxed it, with its middle held. A reconstruction may have been missed.", "The remaining notes are on the crystal's structure and ground state.", "The gap of a halide in r²SCAN is typically 25 to 35% too narrow, by our tests."], "caution": "Some of these results are doubtful; see the notes after them.", "values": {"surface_energy_J_per_m2": 0.52, "ionisation_energy_eV": 7.16, "electron_affinity_eV": -0.13, "ionisation_energy_hse06_eV": 8.18, "electron_affinity_hse06_eV": -0.49, "filled_surface_states_above_valence_top_eV": 0.47, "tensile_surface_stress_averaged_over_directions_N_per_m": 0.3, "outer_atoms_move_out_from_slab_middle_A": {"F": -0.06, "Sr": -0.27, "Ba": -0.1}}, "structure": {"cell": {"a": 6.097, "c": 12.177}, "sites": [["Ba", "2a", 0, 0, 0], ["Ba", "4d", 0, 0.5, 0.25], ["Sr", "2b", 0, 0, 0.5], ["F", "16m", 0.2416, 0.2416, 0.3788]], "relaxed_in": "r²SCAN", "starting_structure": "a calculated one, made by putting other elements into a structure from the Materials Project or the Crystallography Open Database and relaxing it with the learned potential PET-OMat", "slab": {"atoms": 96, "thickness_A": 17.2, "surface_cell": {"a": 6.1, "b": 17.23, "gamma": 90.0}}}, "ground_state": {"method": "r²SCAN", "program": "dft", "energy_above_hull_meV_per_atom": 10, "magnetic_order": "none"}, "notes_on_the_results": {"notes": ["The gap is wider than any in our tests, so the band edges may be off by more than in those."]}, "run_times": {"this_property": ["The learned potential PET-OMat, first guess at the structure, which DFT may not use (12 atoms): 9 s on 4 vCPUs (AMD EPYC).", "The learned potential PET-OMat, screening and relaxations of candidate slabs, 3 runs (at most 128 atoms): from 50 s (1 face) to 9.1 min (12 faces) on 16 vCPUs, summing to 11 min.", "r²SCAN relaxation in a fixed cell, 6 runs (cell with vacuum): from 18 s (36 atoms, 6 k-points, 4 steps) to 39 s (60 atoms, 9 k-points, 6 steps) on 16 vCPUs (AMD EPYC), summing to 2.8 min.", "r²SCAN single point, 6 runs (cell with vacuum): from 17 s (36 atoms, 9 k-points) to 66 s (96 atoms, 8 k-points) on 16 vCPUs (AMD EPYC), summing to 2.9 min.", "r²SCAN single point, 7 runs: from 8 s (12 atoms, 54 k-points) to 41 s (36 atoms, 9 k-points, cell with vacuum) on 4 vCPUs (AMD EPYC), summing to 2.7 min.", "r²SCAN single point with band energies, 3 runs (cell with vacuum): from 40 s (60 atoms, 9 k-points, bands at 13 k-points) to 2.1 min (96 atoms, 8 k-points, bands at 14 k-points) on 16 vCPUs (AMD EPYC), summing to 3.8 min.", "r²SCAN single point with band energies, 2 runs (12 atoms, bands at 1 k-point): 5 s (3×3×3 k-mesh) and 6 s (32 k-points) on 4 vCPUs (AMD EPYC).", "HSE06 single point with band energies (12 atoms, 3×3×3 k-mesh, bands at 4 k-points): 9 s on 16 vCPUs (AMD EPYC).", "HSE06 single point, 3 runs (cell with vacuum): from 24 s (36 atoms, 4 k-points) to 49 s (60 atoms, 2 k-points) on 16 vCPUs (AMD EPYC), summing to 2.0 min.", "Together these used 6.2 vCPU-hours.", "These runs were for 3 cuts of its faces together."]}}